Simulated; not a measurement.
{"material": "amorphous Ni₆₀Hf₃₁Ta₉", "family": "amorphous metals", "design": {"base": "Ni", "second": "Hf", "second_percent": 31, "third": "Ta", "third_percent": 9, "fourth": null, "fourth_percent": 0}, "nominal_atomic_percent": {"Hf": 31.0, "Ni": 60.0, "Ta": 9.0}, "method": "The learned potential PET-MAD-S 1.6 cooled 6 melts of about 99 atoms (starting temperature 2200 to 2400 K) at 17 to 19 K/ps, with its pressure corrected to DFT's, to 45% of their starting temperature, and then to 300 K in a few ps. r²SCAN then relaxed each glass's atoms and volume at 0 K. So fast a quench leaves more disorder than a real glass has, and the composition may really crystallise or unmix. VASP then calculated the cells in r²SCAN at one k-point, without spin. A cell counts as relaxed if no force is over 0.15 eV/Å. For the moduli, our DFT code relaxed the atoms of each cell further, to a tolerance of 0.01 eV/Å, in r²SCAN at one k-point, at VASP's volume and with spin treated as in VASP. In the cells that gave moduli, no atom moved by more than 0.04 Å. Our DFT code then relaxed the atoms again under each of six strains, at ±1%. A cell gives no moduli if an atom then moves by over 0.15 Å. The cells that stay elastic may be stiffer than the others. A standard error from two or three cells can be far too small. One k-point is coarse for a metal, so a finer mesh could move the moduli either way. The moduli are Voigt's averages, an upper bound. Neighbours are counted within the mean of their solid-angle shells, and their means are over the atoms. The mean bond length averages each kind of bond's median. In the list of neighbours alone, the pairs of Hf and Ta with any metal are instead counted up to the first minimum in each pair's radial distribution function, pooled over our metallic glasses: 4.02 Å for Hf–Hf, 3.62 Å for Hf–Ni, 4.00 Å for Hf–Ta, 3.54 Å for Ni–Ta and 3.94 Å for Ta–Ta. Those minima are broad, and cutoffs that were 0.1 Å shorter would lower the count around Hf by 3% and Ta by 2%. The longest of those pairs needn't touch. The solid-angle shells leave out a large atom's furthest neighbours, so the mean coordination number is under this list's average of 13.1, and the mean bond length is shorter than it would be over this list's pairs. Counts up to those minima weren't in the check against measurements. The formation energy is from the elements' crystals and molecules, whose runs had their own cutoff and k-meshes, with no correction.", "check_against_measurements": {"summary": "Against measurements on amorphous metals, this method's mean error, and its root-mean-square error in a change, were: density 3% high and 9% (31 cases); Young's modulus 9% low and 17% (58 cases, and 2 with no value). Over amorphous materials of all sorts, they were 1% high and 2% for 50 bond lengths, and 1% high and 13% for 53 coordination numbers. No formation energy or thermal conductivity was compared. Magnetisations were compared almost only for alloys rich in Fe, Co and Ni. The spins start parallel, so a dilute alloy can keep a moment here and really be no ferromagnet, as Co₄₅Y₅₅ did, with 0.12 T. Moduli for which DFT relaxed the atoms under strain, as here, weren't compared with measurements. In those that were, a learned potential proposed how the atoms shift, which relaxes them less fully, and so gives stiffer values. So this record's method is probably further below measured moduli, on average, than that comparison shows.", "properties": {"density": {"bar": "missed, with an error in a change of 9%, against a bar of 5.5% and 80% for predicting no change", "least_change_taken_as_resolved": "10%"}, "Young's modulus": {"bar": "unchecked", "least_change_taken_as_resolved": "22%"}}}, "known_limit": "The mean bond length averages each kind of bond's median length, by their numbers. So it isn't a true mean, and can't show a tail of long bonds.", "density_g_per_cm3": {"mean": 12.277, "standard_error": 0.011, "cells": 6}, "youngs_modulus_gpa": {"mean": 110.368, "standard_error": 3.989, "cells": 3}, "mean_coordination": {"mean": 12.0, "standard_error": 0.038, "cells": 6}, "mean_bond_length_angstrom": {"mean": 2.727, "standard_error": 0.004, "cells": 6}, "formation_energy_ev_per_atom": {"mean": -0.332, "standard_error": 0.004, "cells": 6}, "reuss_lower_bound_on_youngs_modulus_gpa": 103.027, "neighbours": {"Hf": {"Hf": {"number": 5.098, "median_distance_angstrom": 3.312}, "Ni": {"number": 9.402, "median_distance_angstrom": 2.714}, "Ta": {"number": 1.538, "median_distance_angstrom": 3.218}}, "Ni": {"Hf": {"number": 4.846, "median_distance_angstrom": 2.714}, "Ni": {"number": 5.261, "median_distance_angstrom": 2.568}, "Ta": {"number": 1.21, "median_distance_angstrom": 2.609}}, "Ta": {"Hf": {"number": 5.241, "median_distance_angstrom": 3.218}, "Ni": {"number": 8.0, "median_distance_angstrom": 2.609}, "Ta": {"number": 1.704, "median_distance_angstrom": 3.108}}}, "notes_on_the_results": {"remarks": ["Cell 2 gave no elastic constants. An atom moved by over 0.15 Å under a strain of 1%, which doesn't count as elastic.", "Cell 4 gave no elastic constants. An atom moved by over 0.15 Å under a strain of 1%, which doesn't count as elastic.", "Cell 6 gave no elastic constants. An atom moved by over 0.15 Å under a strain of 1%, which doesn't count as elastic."]}, "run_times": ["melt and quench on the learned potential PET-MAD-S 1.6, 5 runs (96 to 102 atoms): 3,727 to 4,488 s each on 4 vCPUs (AMD EPYC, Intel Xeon).", "tight r²SCAN relaxation in our DFT code, 6 runs (96 to 102 atoms): 56 to 134 s each on 16 vCPUs (AMD EPYC, Intel Xeon).", "r²SCAN relaxations in our DFT code at a strain of each sign, 22 runs (96 to 102 atoms): 78 to 469 s each on 16 vCPUs (AMD EPYC, Intel Xeon)."]}